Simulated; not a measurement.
{"formula": "K2NF7", "space_group": "P-1", "property": "magnetic ground state among collinear orders", "method": {"name": "r²SCAN", "program": "dft", "known_error": "On insulators without a U in our tests, it told rightly whether a magnet has a net moment or is an antiferromagnet in 124 of 135, missed measured ordered moments by 0.4 μB on average, and gave an order to 9 of 22 that really have none. Its competing phases and elements may have used any of our builds. Put on one zero, their energies agreed within 0.13 meV per atom in nine of ten, but about one magnetic run in fifty ended in another state."}, "notes": ["The moments are spins alone, and a site's is that within a sphere whose radius is about 0.4 of its atom's shortest bond.", "A label such as F1 counts that element's sites, in the structure's order.", "Where the moments lie on non-metals, the gap in r²SCAN can be far narrower than a hybrid functional's."], "caution": "Some of these results are doubtful; see the notes after them.", "values": {"magnetic_order": "ferromagnetic", "kind_of_order_is_decided_in_this_method": false, "net_moment_μB_per_formula_unit": 2.0, "magnetisation_T": 0.13, "site_moments_μB": {"F1": 0.48, "F2": 0.48, "F5": 0.48, "F6": 0.48}, "list_of_orders": [{"order": "spins opposed in none of the F1–F2 pairs at 3.47 Å, all of the F1–F6 pairs at 3.54 Å and all of the F2–F2 pairs at 4.99 Å", "energy_meV_per_magnetic_atom": -0.1}, {"order": "spins opposed in all of the F1–F2 pairs at 3.47 Å, none of the F1–F6 pairs at 3.54 Å and all of the F2–F2 pairs at 4.99 Å", "energy_meV_per_magnetic_atom": -0.1}, {"order": "spins opposed in all of the F1–F2 pairs at 3.47 Å, none of the F1–F6 pairs at 3.54 Å and none of the F2–F2 pairs at 4.99 Å", "energy_meV_per_magnetic_atom": -0.1}, {"order": "parallel spins", "energy_meV_per_magnetic_atom": 0}]}, "structure": {"cell": {"a": 7.167, "b": 7.814, "c": 7.987, "alpha": 77.5, "beta": 63.56, "gamma": 63.04}, "sites": [["K", "2i", 0.114, 0.0241, 0.2491], ["K", "2i", 0.3795, 0.9901, 0.7504], ["N", "2i", 0.2987, 0.5742, 0.2933], ["F", "2i", 0.0665, 0.86, 0.011], ["F", "2i", 0.1781, 0.1416, 0.5044], ["F", "2i", 0.1851, 0.4982, 0.2516], ["F", "2i", 0.2659, 0.5106, 0.4749], ["F", "2i", 0.3206, 0.8612, 0.4956], ["F", "2i", 0.4392, 0.1403, 0.99], ["F", "2i", 0.4755, 0.5467, 0.8033]], "relaxed_in": "r²SCAN", "starting_structure": "a calculated one from the Alexandria database"}, "ground_state": {"method": "r²SCAN", "program": "dft", "energy_above_hull_meV_per_atom": 29}, "notes_on_the_results": {"notes": ["By their coarse meshes of k-points, the list's energies can be several meV off.", "The lowest orders that were compared lie within 1 meV per magnetic atom of each other, so in this method the crystal would order only below about 10 K, if at all, unless other pairs of spins couple more strongly.", "The magnetic order is undecided, since the lowest states are too close to rank with confidence. One of them has a net moment of 1.0 μB per formula unit, and the values are for another.", "This is the lowest state found from 56 collinear starts. The list's distances and energies, per magnetic atom, are from rougher runs with fewer k-points, on the structure relaxed from parallel spins. With the full k-points, and relaxed only where that promised a gain, the best other state lies within 0.1 meV per magnetic atom of it. In the rougher runs, an opposed order at −0.1 meV per magnetic atom has a gap in r²SCAN that is 0.10 eV wider than parallel spins'. The list leaves out further states, from −0.1 up. The atoms that count as magnetic here are 4/7 of the F."]}}